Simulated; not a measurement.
{"formula": "Ba3Cd2As4", "space_group": "C2/m", "property": "electron–phonon coupling and superconductivity", "method": {"name": "An attempt at harmonic phonons and their coupling to the electrons by linear response in r²SCAN, without spin–orbit coupling, and then at the isotropic Eliashberg equations, with an assumed μ* of 0.13, the conventional value (arXiv:cond-mat/9604124), which we take at the phonons' root mean square energy", "program": "dft", "known_error": "In our tests, several metals that have been made had an imaginary phonon in PBEsol, and of the 48 that didn't, three had one in r²SCAN."}, "notes": ["The second relaxation and the linear response have no dispersion forces."], "caution": "Some of these results are doubtful; see the notes after them.", "values": {"electron_phonon_coupling_lambda": null, "superconducting_temperature_K": null}, "structure": {"cell": {"a": 17.075, "b": 4.6, "c": 7.29, "beta": 112.24}, "sites": [["Ba", "2a", 0, 0, 0], ["Ba", "4i", 0.1425, 0, 0.5782], ["Cd", "4i", 0.3313, 0, 0.0292], ["As", "4i", 0.2073, 0, 0.1907], ["As", "4i", 0.4946, 0, 0.3256]], "relaxed_in": "r²SCAN+rVV10", "starting_structure": "a measured one from the Crystallography Open Database"}, "ground_state": {"method": "r²SCAN+rVV10", "program": "dft", "energy_above_hull_meV_per_atom": 0, "magnetic_order": "none"}, "notes_on_the_results": {"notes": ["No value is given. It is a semimetal or a poor metal, with a plasma energy of 0.7 eV in r²SCAN, whose few carriers depend too much on the functional and the mesh. There were 2 runs, in which the phonons' mesh, the k-points and the Fermi surface's mesh stood for supercells of the following widths. At 11, 33 and 88 Å, some phonons came out imaginary between the calculated wavevectors. At 14, 28 and 111 Å, the plasma energy was too low, and λ was 0.22.", "The run's numbers follow all the same. They may be far off.", "The DFT code relaxed the crystal again in r²SCAN, where its volume is 1.9% larger. Linear response gave its harmonic phonons and their coupling to the electrons, on a mesh that stands for a supercell 14 Å wide. The electrons' smearing of 0.4 eV, with which the phonons were calculated, can hide a weak charge-density wave. For the sums over the Fermi surface, the phonons and their coupling were interpolated onto a much denser mesh.", "Coupling: λ = 0.22, with 0.08 states per eV per atom at r²SCAN's Fermi level. The phonons that couple have a logarithmic mean of 10.5 meV and a root mean square of 12.5 meV, so λ⟨ω²⟩ = 35 meV². That product goes inversely as the mass of the atoms that move, so it weighs light atoms most, and compares the strength of scattering only between crystals of like masses. The highest phonon is 29.3 meV.", "Phonons under 10.2 meV give half of λ. By wavevector, the 3% of the zone that couples most strongly gives half. The three lowest of the 27 branches give 5%. By the atoms that move, Ba gives 0.10, Cd gives 0.03 and As gives 0.09.", "Transition: the isotropic Eliashberg equations give none down to 0.1 K with an assumed repulsion of μ* = 0.13, or even 0.10.", "The coupling makes the electrons 1 + λ = 1.22 times as heavy, and with that their heat capacity over the temperature is γ = 1.98 mJ/(mol K²) per formula unit. The bands alone give a plasma energy of E = 0.7 eV and a Fermi speed of v = 0.26 × 10⁶ m/s, in the mean over directions. With no isotropic transition, no gap, penetration depth or coherence length is given.", "With an eighth of the points on the mesh for the Fermi surface, λ comes out within 1%. The density of states on the mesh for the Fermi surface is 6% below the converged one, so λ is probably about as much too low. The figure that is given for the states at the Fermi level is the converged one, and not the mesh's. These numbers are from the run at 14, 28 and 111 Å. At q = (0.5, 0.5, 0), q = (0.5, 0.5, −0.5), q = (1, 0, 0) and q = (1, 0, −0.5) in the reciprocal axes of the cell that is given, where a distortion would double the primitive cell, the phonons are merely interpolated, so an instability there could be missed.", "The remaining notes are on the crystal's structure and ground state.", "The ground state's bands, in r²SCAN+rVV10, touch or overlap only slightly, and that functional can close a real gap."]}, "run_times": {"this_property": ["r²SCAN single point (9 atoms, 50 k-points): 11 s on 4 vCPUs (AMD EPYC).", "r²SCAN single point (9 atoms, 392 k-points): 16 s on 16 vCPUs (AMD EPYC).", "r²SCAN relaxation (9 atoms, 160 k-points, 6 steps): 17 s on 16 vCPUs (AMD EPYC).", "r²SCAN DFPT electron–phonon coupling with its ground state, Boltzmann resistivity and Eliashberg equations, completed despite an imaginary phonon (9 atoms, 162 k-points, 6-point q-mesh, 3,072-point fine k- and q-mesh): 6.6 h on 60 vCPUs (Intel Xeon).", "r²SCAN DFPT electron–phonon coupling with its ground state, Boltzmann resistivity and Eliashberg equations (9 atoms, 72 k-points, 9-point q-mesh, 4,608-point fine k- and q-mesh): 9.3 h on 60 vCPUs (Intel Xeon).", "Together these used 953 vCPU-hours."]}}